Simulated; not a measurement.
{"formula": "BaCaSnSb2", "space_group": "Cmc2_1", "property": "orbital make-up of the electronic states", "method": {"name": "r²SCAN+rVV10, with Löwdin's projections of the states", "program": "our DFT code", "known_error": "In our tests on 61 crystals, our DFT code and VASP agreed within 0.05 eV on a centre and 1 point on a share nine times in ten, but another choice of orbitals often changes a share by 10 to 60% of itself, and typically moves a centre by 0.1 eV, or by 0.3 for an early metal's d and 0.7 for a metal's p."}, "notes": ["Our DFT code projects the states on free atoms' orbitals, made orthogonal by Löwdin's method, and our own script averages over energy, so counts and shares are approximate.", "A shell's centre is the mean energy of the middle 80% of its filled states, over all its element's atoms, and its marks are the means around their 10% and 90% points. Its count includes its share of the bonds, so a formally empty shell has one too.", "Energies are from the valence-band top, and states are counted down to −17 eV. A shell may have gaps between its marks, so its centre is a mean and needn't be a level. Weight in a distant band can pull a mark far out, and the centre too.", "The shares of the highest filled and the lowest empty state are means over any states that are degenerate with them. Those within 0.3 eV can differ, since a flatter band nearby can outweigh that state.", "The rest of the states lies in shells that aren't named, such as most elements' outer s, or in no orbital, as between the atoms. Most metals' empty p shells aren't projected on, so their neighbours' counts and shares take in part of that weight.", "The empty d shells of Ba and Ca are projected on for the shares, and not for the counts.", "The d shells of Ba and Ca are wide enough to take in part of the neighbours' states, so their weight in the filled states can be too high.", "These states are calculated without spin–orbit coupling, which would split Ba 5p, Sb 5p and Sn 5p, and could mix or swap the make-up of the band edges.", "The remaining notes are on the crystal's structure and ground state.", "The ground state's two gaps alone don't show whether spin–orbit coupling has inverted the bands.", "With spin–orbit coupling a gap in r²SCAN+rVV10 is usually too narrow, unless the bands are inverted, so it needn't be nearer the real one than the gap without."], "caution": "The crystal's structure or ground state is in some doubt; see the notes after the results.", "structure": {"cell": {"a": 4.923, "b": 20.054, "c": 7.078}, "sites": [["Ba", "4a", 0, 0.2084, 0], ["Ca", "4a", 0, 0.4261, 0.107], ["Sn", "4a", 0, 0.0443, 0.2737], ["Sb", "4a", 0, 0.1671, 0.5112], ["Sb", "4a", 0, 0.4176, 0.5556]], "relaxed_in": "r²SCAN+rVV10", "starting_structure": "a calculated one from the Open Quantum Materials Database"}, "values": {"filled_shells": {"Ba 5p": {"electrons_per_atom": 6.0, "centre_eV": -13.63, "lower_mark_eV": -13.8, "upper_mark_eV": -13.4}, "Sn 5s": {"electrons_per_atom": 1.8, "centre_eV": -6.61, "lower_mark_eV": -9.7, "upper_mark_eV": -1.2}, "Sn 5p": {"electrons_per_atom": 2.5, "centre_eV": null, "lower_mark_eV": null, "upper_mark_eV": -0.8}, "Sb 5s": {"electrons_per_atom": 1.7, "centre_eV": -8.61, "lower_mark_eV": -9.8, "upper_mark_eV": -5.8}, "Sb 5p": {"electrons_per_atom": 4.3, "centre_eV": -1.65, "lower_mark_eV": -3.9, "upper_mark_eV": -0.5}}, "shares_within_0.3_eV_of_the_valence_band_top_percent": {"Sb 5p": 64, "Sn 5s": 10, "Sn 5p": 8, "Ba 5d": 7, "Ca 3d": 6, "Sb 5s": 1, "the rest": 4}, "shares_within_0.3_eV_of_the_conduction_band_bottom_percent": {"Sn 5p": 35, "Sb 5p": 24, "Ba 5d": 19, "Ca 3d": 9, "Sb 5s": 5, "Sn 5s": 3, "the rest": 6}, "shares_of_the_highest_filled_state_percent": {"Sb 5p": 70, "Sn 5s": 13, "Ca 3d": 7, "Sn 5p": 2, "Ba 5d": 2, "Sb 5s": 2, "the rest": 3}, "shares_of_the_lowest_empty_state_percent": {"Sn 5p": 50, "Sb 5p": 23, "Ca 3d": 8, "Sb 5s": 7, "Ba 5d": 6, "the rest": 6}}, "ground_state": {"method": "r²SCAN+rVV10", "program": "our DFT code", "energy_above_hull_meV_per_atom": 62, "magnetic_order": "none"}, "notes_on_the_results": {"notes": ["Part of Sn 5p lies far down, among the s bands, which pull its lower mark down to −7.8 eV, and can pull its centre too, which comes out at −2.78 eV, so neither is given as a value.", "The highest energy at which Ba 5p holds most of the states is −13.49 eV, and the next band begins 3.15 eV above that.", "The remaining notes are on the crystal's structure and ground state.", "In r²SCAN+rVV10, a gap as narrow as this crystal's is often half the real one, or less."]}, "run_times": {"this_property": ["Our DFT code, r²SCAN+rVV10 single point with density of states, 2 runs (10 atoms, 144 k-points, 1,152-point k-mesh for the density of states): 73 to 87 s each on 16 vCPUs (AMD EPYC).", "Of these, the runs added for the analysis of the shells (methods run: r²SCAN+rVV10) used 19 vCPU-minutes.", "Of these, the runs added for the analysis of the band edges (methods run: r²SCAN+rVV10) used 23 vCPU-minutes.", "A calculation may also rest on runs that weren't added for it."]}}